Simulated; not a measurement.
{"formula": "Ca3AuSn2", "space_group": "P4/mmm", "property": "orbital make-up of the electronic states", "method": {"name": "r²SCAN, with Löwdin's projections of the states", "program": "our DFT code", "known_error": "In our tests on 61 crystals, our DFT code and VASP agreed within 0.05 eV on a centre and 1 point on a share nine times in ten, but another choice of orbitals often changes a share by 10 to 60% of itself, and typically moves a centre by 0.1 eV, or by 0.3 for an early metal's d and 0.7 for a metal's p."}, "notes": ["Our DFT code projects the states on free atoms' orbitals, made orthogonal by Löwdin's method, and our own script averages over energy, so counts and shares are approximate.", "A shell's centre is the mean energy of the middle 80% of its filled states, over all its element's atoms, and its marks are the means around their 10% and 90% points. Its count includes its share of the bonds, so a formally empty shell has one too.", "Energies are from the Fermi level, and states are counted down to −12 eV, or −17 for Sn 5s and Sn 5p. A shell may have gaps between its marks, so its centre is a mean and needn't be a level. Weight in a distant band can pull a mark far out, and the centre too.", "Densities of states are of both spins, and are converged to about 5%, except beside narrow peaks and in dips. Those at the Fermi level are averaged over about 0.1 eV, so beside a steep edge they take in its tail.", "The rest of the states lies in shells that aren't named, such as most elements' outer s, or in no orbital, as between the atoms. Most metals' empty p shells aren't projected on, so their neighbours' counts and shares take in part of that weight.", "The empty d shell of Ca is projected on for the shares, and not for the counts.", "The d shell of Ca is wide enough to take in part of the neighbours' states, so its weight at the Fermi level can be too high.", "These states are calculated without spin–orbit coupling, which would split Au 5d and Sn 5p."], "values": {"filled_shells": {"Au 5d": {"electrons_per_atom": 9.8, "centre_eV": -4.69, "lower_mark_eV": -5.1, "upper_mark_eV": -4.1}, "Sn 5s": {"electrons_per_atom": 1.7, "centre_eV": -7.1, "lower_mark_eV": -8.5, "upper_mark_eV": -3.7}, "Sn 5p": {"electrons_per_atom": 3.5, "centre_eV": -1.94, "lower_mark_eV": -4.3, "upper_mark_eV": -0.6}}, "states_at_the_fermi_level_per_eV_per_atom": 0.44, "mean_states_per_eV_per_atom_in_ranges_from_the_fermi_level": {"−1.5 to 0 eV": 0.44, "−0.3 to 0 eV": 0.4, "0 to 0.3 eV": 0.4, "0 to 1.5 eV": 0.43}, "shares_at_the_fermi_level_percent": {"Ca 3d": 39, "Sn 5p": 35, "Sn 5s": 4, "Au 5d": 2, "the rest": 20}, "states_at_the_fermi_level_per_eV_per_atom_of_its_element": {"Ca 3d": 0.35, "Au 5d": 0.041, "Sn 5s": 0.06, "Sn 5p": 0.47}}, "structure": {"cell": {"a": 3.567, "c": 12.473}, "sites": [["Ca", "1a", 0, 0, 0], ["Ca", "2g", 0, 0, 0.3535], ["Au", "1d", 0.5, 0.5, 0.5], ["Sn", "2h", 0.5, 0.5, 0.1781]], "relaxed_in": "r²SCAN", "starting_structure": "a calculated one from the Alexandria database"}, "ground_state": {"method": "r²SCAN", "program": "our DFT code", "energy_above_hull_meV_per_atom": 47, "magnetic_order": "none"}, "notes_on_the_results": {"notes": ["Within 1.5 eV of the Fermi level the density of states, per eV and atom and averaged over about 0.1 eV, is highest (0.67) at the upper end of that range. Within 1.5 eV of the Fermi level it is lowest (0.31) at −0.35 eV."]}, "run_times": {"this_property": ["Our DFT code, r²SCAN single point with density of states, 2 runs (6 atoms, 300 k-points, 1,944-point k-mesh for the density of states): 39 to 40 s each on 4 vCPUs (AMD EPYC).", "Of these, the runs added for the analysis of the shells (methods run: r²SCAN) used 2.7 vCPU-minutes.", "Of these, the runs added for the analysis of the Fermi level (methods run: r²SCAN) used 2.6 vCPU-minutes.", "A calculation may also rest on runs that weren't added for it."]}}